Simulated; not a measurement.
{"formula": "Ba2PdIn3", "space_group": "Cm", "property": "orbital make-up of the electronic states", "method": {"name": "r²SCAN, with Löwdin's projections of the states", "program": "our DFT code", "known_error": "In our tests on 61 crystals, our DFT code and VASP agreed within 0.05 eV on a centre and 1 point on a share nine times in ten, but another choice of orbitals often changes a share by 10 to 60% of itself, and typically moves a centre by 0.1 eV, or by 0.3 for an early metal's d and 0.7 for a metal's p."}, "notes": ["Our DFT code projects the states on free atoms' orbitals, made orthogonal by Löwdin's method, and our own script averages over energy, so counts and shares are approximate.", "A shell's centre is the mean energy of the middle 80% of its filled states, over all its element's atoms, and its marks are the means around their 10% and 90% points. Its count includes its share of the bonds, so a formally empty shell has one too.", "Energies are from the Fermi level, and states are counted down to −12 eV, or −17 for Ba 5p, In 5s and In 5p. A shell may have gaps between its marks, so its centre is a mean and needn't be a level. Weight in a distant band can pull a mark far out, and the centre too.", "Densities of states are of both spins, and are converged to about 5%, except beside narrow peaks and in dips. Those at the Fermi level are averaged over about 0.1 eV, so beside a steep edge they take in its tail.", "The rest of the states lies in shells that aren't named, such as most elements' outer s, or in no orbital, as between the atoms. Most metals' empty p shells aren't projected on, so their neighbours' counts and shares take in part of that weight.", "The empty d shell of Ba is projected on for the shares, and not for the counts.", "The d shell of Ba is wide enough to take in part of the neighbours' states, so its weight at the Fermi level can be too high.", "These states are calculated without spin–orbit coupling, which would split Ba 5p and In 5p."], "structure": {"cell": {"a": 12.287, "b": 4.808, "c": 8.175, "beta": 129.59}, "sites": [["Ba", "2a", 0, 0, 0], ["Ba", "2a", 0.1315, 0, 0.599], ["Pd", "2a", 0.4159, 0, 0.5901], ["In", "2a", 0.3725, 0, 0.2104], ["In", "2a", 0.697, 0, 0.9805], ["In", "2a", 0.7702, 0, 0.4079]], "relaxed_in": "r²SCAN", "starting_structure": "a calculated one from the Alexandria database"}, "values": {"filled_shells": {"Ba 5p": {"electrons_per_atom": 5.9, "centre_eV": -14.0, "lower_mark_eV": -14.4, "upper_mark_eV": -13.8}, "Pd 4d": {"electrons_per_atom": 9.5, "centre_eV": -2.65, "lower_mark_eV": -3.3, "upper_mark_eV": -1.9}, "In 5s": {"electrons_per_atom": 1.4, "centre_eV": -5.21, "lower_mark_eV": -7.3, "upper_mark_eV": -1.8}, "In 5p": {"electrons_per_atom": 2.4, "centre_eV": -1.95, "lower_mark_eV": -6.8, "upper_mark_eV": -0.4}}, "states_at_the_fermi_level_per_eV_per_atom": 0.28, "mean_states_per_eV_per_atom_in_ranges_from_the_fermi_level": {"−1.5 to 0 eV": 0.61, "−0.3 to 0 eV": 0.41, "0 to 0.3 eV": 0.33, "0 to 1.5 eV": 0.57}, "shares_at_the_fermi_level_percent": {"In 5p": 48, "Ba 5d": 32, "Pd 4d": 7, "In 5s": 6, "the rest": 7}, "states_at_the_fermi_level_per_eV_per_atom_of_its_element": {"Ba 5d": 0.27, "Pd 4d": 0.12, "In 5s": 0.035, "In 5p": 0.27}}, "ground_state": {"method": "r²SCAN", "program": "our DFT code", "energy_above_hull_meV_per_atom": 37, "magnetic_order": "none"}, "notes_on_the_results": {"notes": ["Within 1.5 eV of the Fermi level the density of states, per eV and atom and averaged over about 0.1 eV, is highest (0.85) at −0.50 eV. It stays above half of that from −1.58 to −0.18 eV, which reaches beyond those 1.5 eV. Within 1.5 eV of the Fermi level it is lowest (0.27) at +0.10 eV."]}, "run_times": {"this_property": ["Our DFT code, r²SCAN single point with density of states, 2 runs (6 atoms, 8×8×8 k-mesh, 15×15×15 k-mesh for the density of states): 83 s to 1.8 min each on 16 vCPUs (AMD EPYC).", "Of these, the runs added for the analysis of the shells (methods run: r²SCAN) used 28 vCPU-minutes.", "Of these, the runs added for the analysis of the Fermi level (methods run: r²SCAN) used 22 vCPU-minutes.", "A calculation may also rest on runs that weren't added for it."]}}